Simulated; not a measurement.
{"material": "amorphous SiO₂/largely crystalline HfO₂ with an oxide layer of 75% Y and 25% Sr", "family": "dipole layers between amorphous silica and largely crystalline hafnia", "design": {"dopant": "Sr", "codopant": "Y", "share": 75}, "added_cations_1e14_per_cm2": {"Sr": 1.81, "Y": 5.44}, "method": "Learned potentials made this structure. NEP89 quenched the two films, and PET-MAD relaxed them, and then, with every mass set to 25 u, melted the middle of the stack at 5000 K, held it at 3200 K for 4.5 ps, cooled it to 1400 K in 9 ps and then to 100 K, and relaxed it. r²SCAN at 500 eV (PAW, Γ point, dipole correction) then relaxed it for up to 12 steps, towards 0.12 eV/Å. Atoms tagged 0 stayed where the potentials put them, and those tagged 2 moved as one body. The undoped stacks' and crystalline oxides' values were calculated beforehand in the DFT code, with the same PAW files. A threshold shift is the vacuum step of a blank, which is the same stack with a layer of HfO₂, less this stack's.", "check_against_measurements": "This method missed its check: for six elements, differences between mean shifts were 0.32 V off, where 0.25 was allowed and predicting no change gives 0.44. That supports a large change's direction, and not its size. The other quantities are unchecked. Measured with Sr alone, in other stacks: the most negative of five caps of unknown dose (Kirsch et al., Applied Physics Letters, 2008), whose shifts were 0.25 to 0.6 V in size (Sivasubramani et al., VLSI Symposium 2007). Measured with Y alone, in other stacks: −0.14 V for 0.1 nm of its oxide, and −0.22 V for 0.7 nm (Zheng et al., IEEE Transactions on Electron Devices, 2022).", "limits": "There is no silicon channel, gate metal or fixed charge, and the layer was put at the interface by hand. The potentials have no explicit long-range electrostatics. PET-MAD's energies favour large dipoles more than r²SCAN's do, so it probably exaggerates differences between layers. The slab's free faces can set its gap. The melt's height is fixed by an assumed volume for each oxide, which the added thickness mostly repeats.", "note": "This is one small glass. Its step scatters from glass to glass by 0.6 to 1.2 V, depending on the layer, so only the mean of many is a prediction. A state's shares are as the DFT code divides it among the atoms, and another division would give other shares.", "zero_of_the_shifts": "The blank only adds HfO₂ to HfO₂, which should shift nothing, yet its vacuum step lies 0.26 ± 0.05 V from that of the stack with no layer, for an unknown cause. So the zero of these shifts is unsure by about that much, and those from the blank were mostly more negative than the measured ones.", "threshold_shift_of_all_cells_V": {"mean": -0.587, "standard_error": 0.08, "cells": 128, "mean_from_the_stack_with_no_layer": -0.322}, "r2SCAN": {"vacuum_step_hafnia_less_silica_eV": -1.562, "slab_gap_eV": 2.51, "highest_filled_state_shares": {"Si": 0.07, "O": 0.93, "Hf": 0.0, "Sr": 0.0, "Y": 0.0}, "lowest_empty_state_shares": {"Si": 0.0, "O": 0.39, "Hf": 0.6, "Sr": 0.0, "Y": 0.0}, "threshold_shift_V": -0.29, "largest_force_left_eV_per_angstrom": 0.093, "dopants": {"Sr": {"effective_coordination_number": 5.86, "oxygen_bond_angstrom": 2.492, "share_of_its_oxygens_on_Si": 0.33, "share_of_its_oxygens_on_Hf": 0.58}, "Y": {"effective_coordination_number": 4.98, "oxygen_bond_angstrom": 2.244, "share_of_its_oxygens_on_Si": 0.36, "share_of_its_oxygens_on_Hf": 0.59}}, "Si_O_Si_bridges": 44, "oxygens_on_one_Si": 8, "O_O_bonds": 0}, "structure_from_the_learned_potentials": {"cell_angstrom": [10.5, 10.5, 29.0], "elements": "Si Si Si O O O O O Si O O O O O O O O O Si O Si O O O Si O O O O O Si O Si O O Si Si O Si Si Si O O O Si O O O Si O O Si O Si Si O O O O O O O O Si O O O Si Si O Si Si Hf O O Hf Hf O Hf O O O O O O Hf O Hf O Hf Hf O O Hf Hf O O O O Hf O O Hf O O O O Hf Hf Hf O Hf O O O O O Hf O O O O O Hf O Hf Hf O Hf O O O Hf O Hf O O O O O Hf O O O O O Sr O Y O Y Sr Y O O O Y Y O O O O Y", "tags": "1010001100100101101101001010101101011000111101100110110100011001010110001221222122211212222212121222111211211122111121211121212211112222212111211111111111111111111", "positions_angstrom": [[5.449, 7.931, 11.454], [5.356, 6.507, 5.844], [5.609, 1.463, 9.201], [4.18, 5.397, 5.683], [1.628, 4.806, 5.611], [1.114, 8.47, 7.778], [4.987, 2.488, 10.457], [1.169, 2.602, 14.308], [8.049, 5.33, 6.056], [6.78, 2.412, 8.509], [4.767, 1.828, 14.042], [6.089, 2.103, 5.992], [2.906, 4.525, 7.907], [4.978, 4.448, 12.399], [0.042, 10.028, 5.979], [8.093, 4.01, 12.117], [6.765, 7.029, 11.76], [6.75, 5.894, 5.251], [3.081, 5.584, 9.084], [5.648, 9.318, 12.308], [1.043, 8.726, 6.186], [5.302, 7.995, 9.856], [2.514, 9.02, 5.627], [9.442, 9.755, 8.312], [0.918, 1.709, 9.34], [4.476, 9.098, 7.53], [4.182, 7.076, 12.092], [7.927, 3.803, 6.564], [2.748, 3.489, 11.467], [8.487, 1.21, 6.761], [9.11, 4.986, 11.373], [2.197, 0.775, 9.829], [0.017, 8.71, 8.936], [0.13, 4.302, 11.73], [3.513, 2.834, 5.97], [1.415, 4.209, 10.773], [8.061, 7.354, 12.671], [0.571, 7.324, 5.525], [4.574, 1.642, 6.343], [4.758, 7.742, 8.364], [4.36, 3.833, 10.993], [7.876, 6.839, 14.185], [6.088, 0.141, 9.842], [6.616, 9.914, 14.721], [0.358, 5.767, 5.964], [1.055, 3.275, 9.511], [0.01, 1.104, 10.63], [5.62, 6.753, 7.427], [9.351, 6.058, 8.49], [1.84, 5.618, 10.141], [9.028, 5.034, 9.732], [4.083, 9.208, 5.949], [4.352, 5.045, 9.946], [4.25, 5.825, 13.16], [9.804, 0.37, 7.183], [9.658, 7.415, 9.277], [4.896, 7.964, 5.225], [0.142, 5.61, 7.585], [4.504, 1.344, 7.948], [7.432, 1.015, 12.905], [6.566, 7.342, 16.353], [0.369, 1.413, 7.888], [4.37, 0.25, 5.526], [6.663, 6.312, 15.143], [9.456, 5.36, 5.229], [0.745, 9.06, 10.348], [3.315, 7.041, 8.53], [1.233, 10.476, 10.903], [6.936, 9.995, 13.102], [8.207, 6.273, 7.376], [3.06, 4.377, 6.284], [7.349, 2.369, 6.973], [6.611, 7.285, 18.338], [9.93, 5.059, 23.719], [6.434, 7.866, 23.774], [8.063, 9.987, 19.603], [1.184, 9.017, 23.343], [9.932, 10.309, 23.72], [8.181, 3.766, 23.348], [4.961, 3.373, 18.648], [1.182, 7.547, 21.953], [1.181, 5.023, 21.761], [2.931, 5.059, 23.715], [2.672, 0.309, 15.108], [8.141, 5.843, 17.92], [2.932, 1.183, 22.245], [10.168, 3.831, 19.304], [8.184, 9.016, 23.348], [6.429, 2.616, 23.775], [6.431, 1.18, 22.25], [1.182, 3.767, 23.343], [8.18, 2.296, 21.961], [7.772, 3.402, 18.353], [2.933, 6.433, 22.245], [8.48, 4.869, 19.62], [4.691, 10.272, 21.762], [4.384, 8.886, 17.805], [2.933, 7.869, 23.77], [4.688, 5.023, 21.763], [4.683, 3.767, 23.345], [2.728, 3.822, 19.715], [2.925, 6.33, 20.138], [1.298, 10.217, 19.554], [8.183, 7.546, 21.959], [5.274, 6.283, 14.31], [9.959, 6.266, 20.125], [8.181, 5.02, 21.765], [2.917, 7.631, 18.448], [1.004, 1.614, 16.089], [3.094, 2.333, 18.446], [4.685, 7.547, 21.957], [9.93, 1.181, 22.247], [2.981, 1.01, 20.107], [1.631, 0.926, 17.953], [1.654, 5.975, 17.865], [6.478, 5.889, 20.026], [8.182, 10.271, 21.765], [6.427, 1.989, 18.208], [6.432, 5.057, 23.722], [9.911, 0.33, 19.997], [4.642, 6.321, 18.184], [9.772, 2.205, 16.784], [1.181, 10.272, 21.761], [8.649, 3.919, 16.427], [9.935, 7.868, 23.771], [4.649, 10.027, 19.555], [4.686, 9.017, 23.345], [1.18, 2.296, 21.954], [1.117, 5.083, 19.616], [6.392, 1.902, 16.2], [6.395, 0.936, 20.051], [8.461, 2.725, 14.753], [6.434, 6.43, 22.249], [4.683, 2.298, 21.955], [9.932, 6.432, 22.246], [6.433, 10.307, 23.724], [2.934, 10.31, 23.713], [10.112, 5.054, 15.949], [2.93, 2.619, 23.769], [8.368, 8.384, 18.531], [4.535, 5.03, 19.662], [2.35, 3.137, 16.749], [9.933, 2.618, 23.772], [10.37, 10.485, 15.238], [1.402, 7.406, 15.403], [1.706, 10.454, 12.425], [10.011, 7.316, 17.126], [9.256, 6.499, 11.992], [4.85, 0.337, 15.729], [7.732, 0.415, 17.869], [6.578, 3.056, 13.736], [9.659, 2.137, 12.768], [1.372, 9.203, 14.398], [1.156, 8.69, 18.293], [4.575, 0.936, 17.947], [6.244, 8.803, 19.767], [2.841, 1.808, 13.295], [8.312, 0.704, 15.763], [2.993, 8.957, 19.999], [6.968, 4.741, 15.447], [8.238, 8.981, 12.751], [2.884, 5.314, 13.762], [1.723, 5.19, 15.636]]}, "structure_after_r2SCAN": {"cell_angstrom": [10.5, 10.5, 29.0], "elements": "Si Si Si O O O O O Si O O O O O O O O O Si O Si O O O Si O O O O O Si O Si O O Si Si O Si Si Si O O O Si O O O Si O O Si O Si Si O O O O O O O O Si O O O Si Si O Si Si Hf O O Hf Hf O Hf O O O O O O Hf O Hf O Hf Hf O O Hf Hf O O O O Hf O O Hf O O O O Hf Hf Hf O Hf O O O O O Hf O O O O O Hf O Hf Hf O Hf O O O Hf O Hf O O O O O Hf O O O O O Sr O Y O Y Sr Y O O O Y Y O O O O Y", "tags": "1010001100100101101101001010101101011000111101100110110100011001010110001221222122211212222212121222111211211122111121211121212211112222212111211111111111111111111", "positions_angstrom": [[5.515, 7.858, 11.424], [5.356, 6.507, 5.844], [5.632, 1.42, 9.193], [4.18, 5.397, 5.683], [1.628, 4.806, 5.611], [1.114, 8.47, 7.778], [5.013, 2.442, 10.447], [1.286, 2.472, 14.192], [8.049, 5.33, 6.056], [6.78, 2.412, 8.509], [4.871, 1.682, 13.987], [6.089, 2.103, 5.992], [2.906, 4.525, 7.907], [5.078, 4.396, 12.356], [0.042, 10.028, 5.979], [8.15, 3.931, 12.069], [6.824, 6.932, 11.694], [6.75, 5.894, 5.251], [3.11, 5.577, 9.083], [5.718, 9.236, 12.278], [1.043, 8.726, 6.186], [5.329, 7.957, 9.841], [2.514, 9.02, 5.627], [9.442, 9.755, 8.312], [1.01, 1.67, 9.305], [4.476, 9.098, 7.53], [4.253, 7.016, 12.079], [7.927, 3.803, 6.564], [2.815, 3.456, 11.449], [8.487, 1.21, 6.761], [9.163, 4.905, 11.325], [2.286, 0.698, 9.714], [0.017, 8.71, 8.936], [0.182, 4.224, 11.681], [3.513, 2.834, 5.97], [1.485, 4.166, 10.753], [8.135, 7.263, 12.583], [0.571, 7.324, 5.525], [4.574, 1.642, 6.343], [4.758, 7.742, 8.364], [4.42, 3.802, 10.962], [7.981, 6.75, 14.102], [6.108, 0.107, 9.825], [6.728, 9.745, 14.656], [0.358, 5.767, 5.964], [1.162, 3.23, 9.486], [0.148, 1.055, 10.618], [5.62, 6.753, 7.427], [9.351, 6.058, 8.49], [1.88, 5.595, 10.152], [9.052, 4.989, 9.692], [4.083, 9.208, 5.949], [4.391, 5.019, 9.92], [4.361, 5.752, 13.123], [9.804, 0.37, 7.183], [9.65, 7.415, 9.274], [4.896, 7.964, 5.225], [0.142, 5.61, 7.585], [4.504, 1.344, 7.948], [7.548, 0.9, 12.909], [6.756, 7.213, 16.301], [0.369, 1.413, 7.888], [4.37, 0.25, 5.526], [6.788, 6.204, 15.066], [9.456, 5.36, 5.229], [0.789, 9.015, 10.328], [3.315, 7.041, 8.53], [1.368, 10.409, 10.833], [7.03, 9.882, 13.043], [8.207, 6.273, 7.376], [3.06, 4.377, 6.284], [7.349, 2.369, 6.973], [6.854, 7.073, 18.264], [10.079, 4.846, 23.569], [6.583, 7.653, 23.624], [8.2, 9.843, 19.45], [1.333, 8.804, 23.193], [10.081, 10.096, 23.57], [8.33, 3.553, 23.198], [5.105, 3.268, 18.462], [1.331, 7.334, 21.803], [1.33, 4.81, 21.611], [3.08, 4.846, 23.565], [2.782, 0.184, 15.004], [8.356, 5.64, 17.804], [3.081, 0.97, 22.095], [10.359, 3.653, 19.098], [8.333, 8.803, 23.198], [6.578, 2.403, 23.625], [6.58, 0.967, 22.1], [1.331, 3.554, 23.193], [8.329, 2.082, 21.811], [7.927, 3.213, 18.241], [3.082, 6.22, 22.095], [8.671, 4.64, 19.499], [4.84, 10.059, 21.612], [4.323, 8.875, 17.545], [3.082, 7.656, 23.62], [4.836, 4.81, 21.613], [4.832, 3.554, 23.195], [2.889, 3.668, 19.58], [3.056, 6.167, 19.985], [1.423, 10.068, 19.414], [8.332, 7.333, 21.809], [5.371, 6.226, 14.282], [10.116, 6.057, 19.995], [8.33, 4.807, 21.615], [3.026, 7.512, 18.267], [1.142, 1.458, 15.962], [3.236, 2.197, 18.307], [4.834, 7.334, 21.807], [10.079, 0.968, 22.098], [3.132, 0.839, 19.956], [1.756, 0.79, 17.831], [1.798, 5.827, 17.711], [6.654, 5.686, 19.895], [8.33, 10.058, 21.615], [6.559, 1.84, 18.059], [6.58, 4.844, 23.572], [10.044, 0.193, 19.866], [4.824, 6.273, 18.101], [9.907, 2.063, 16.634], [1.33, 10.059, 21.611], [8.799, 3.791, 16.321], [10.084, 7.655, 23.621], [4.752, 9.876, 19.375], [4.835, 8.804, 23.196], [1.329, 2.083, 21.804], [1.28, 4.926, 19.462], [6.525, 1.762, 16.066], [6.531, 0.772, 19.903], [8.575, 2.627, 14.652], [6.582, 6.217, 22.099], [4.832, 2.084, 21.805], [10.08, 6.219, 22.096], [6.582, 10.094, 23.574], [3.082, 10.096, 23.563], [10.226, 4.946, 15.79], [3.079, 2.406, 23.619], [8.581, 8.194, 18.498], [4.68, 4.9, 19.508], [2.473, 2.995, 16.626], [10.082, 2.405, 23.622], [10.506, 10.321, 15.124], [1.583, 7.287, 15.317], [1.904, 10.346, 12.325], [10.149, 7.195, 16.954], [9.342, 6.418, 11.929], [4.945, 0.137, 15.654], [7.863, 0.242, 17.708], [6.658, 2.92, 13.701], [9.745, 2.08, 12.691], [1.527, 9.059, 14.283], [1.234, 8.537, 18.194], [4.717, 0.827, 17.816], [6.344, 8.652, 19.519], [2.983, 1.686, 13.188], [8.437, 0.576, 15.608], [3.137, 8.78, 19.848], [7.084, 4.635, 15.369], [8.318, 8.882, 12.646], [2.996, 5.219, 13.694], [1.835, 5.028, 15.525]]}, "run_times": ["melt and quench of 2 cells with the learned potential PET-MAD, 64 runs (163 atoms): 2,223 to 6,086 s each on 4 vCPUs (AMD EPYC, Intel Xeon).", "r²SCAN relaxation, 128 runs (163 atoms): 107 to 1,267 s each on 16 vCPUs (AMD EPYC, Intel Xeon).", "HSE06 single point, 4 runs (163 atoms): 440 to 743 s each on 16 vCPUs (AMD EPYC)."]}